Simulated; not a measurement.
{"formula": "CoRu3", "space_group": "P-6m2", "property": "lattice thermal conductivity", "of": {"temperature_K": 600}, "method": {"name": "the phonons' Boltzmann equation with three-phonon, four-phonon and isotope scattering but none by electrons or spins, and wave-like tunnelling between branches, on forces from r²SCAN", "program": "The DFT code, phono3py 4.13 and FourPhonon 1.3, with our own scripts for the force constants", "known_error": "In our test on six metals, against the lattice's part in published calculations that have the electrons' scattering, three came within 15% and three were about 2 to 4 times too high, and four carbides and nitrides that we checked for their high values were 4 to 9 times too high."}, "notes": ["The conductivity is the ordered model's. Scattering by disorder is left out, so the disordered alloy's may be several times lower, above all where it mixes unlike masses.", "The conductivity is a mean over directions, for the perfect lattice as it is at 0 K, whether or not that survives to this temperature.", "The force constants were fitted to the forces in 108 randomly displaced supercells, without the long-range forces of Born charges, which need a gap.", "The forces are those of the ferromagnetic state that was calculated, at 0 K. Heat that the spins carry is left out, and so is their scattering of phonons. That scattering would lower the lattice's part, above all where the spins are disordered.", "In r²SCAN the crystal has no gap, or one of under 0.1 eV. Heat that electrons carry, which is most of a good metal's, is left out, and so is their scattering of phonons. In our test, InAs, InSb and black phosphorus, whose calculated gaps are under 0.1 eV, came within 13% of their measured conductivities. Cu, TiC and θ-TaN came within 15% of the lattice's part in published calculations that have that scattering, but W was 4 times as high. Al was about 2 to 3.5 times as high as published even without it. TiN, HfN, TaC and NbC, which were checked for their high values, were 4 to 9 times as high as published lattice parts.", "The strongest bonds set the cubic forces' share, which says little of a loosely held atom.", "The carriers' medians are weighted by the heat that each mode carries, and that of the free path needn't be the product of the other two. These medians follow whichever modes still carry the heat, so more scattering can raise them.", "Branches are counted from the lowest at each wavevector.", "The phonons' mesh has 3,703 wavevectors, and a listed mode's share of the heat is that of all its equivalent wavevectors together. The modes nearest Γ also stand for the longer waves that the mesh misses, so their shares, and those of the lowest frequencies, depend on the mesh. The four-phonon rates are sampled at random, so the lifetime and share of a mode that is scattered mostly that way can be far off.", "Tunnelling between branches is in the conductivity, and is left out of the shares of the heat and of the medians. Tunnelling isn't calculated again for any figure in grains, with one isotope or without four-phonon scattering.", "The grains' walls are taken to scatter every phonon.", "The heat capacity and the diffusivity too are the vibrations' alone.", "The supercells' electrons are smeared by 0.2 eV, which weakens any anomaly that comes from the Fermi surface.", "Wavevectors q are in the reciprocal axes of the conventional cell.", "The remaining notes are on the crystal's structure and ground state.", "r²SCAN puts the magnetic metals Cr, Fe and Co too low in energy beside many of their compounds, so one that has been made can seem unstable, most of all where that element is among its competing phases.", "r²SCAN can give a metal moments that are too large, or that the real one lacks, and can choose the wrong order."], "structure": {"cell": {"a": 2.677, "c": 8.337}, "sites": [["Co", "1a", 0, 0, 0], ["Ru", "1b", 0, 0, 0.5], ["Ru", "2h", "1/3", "2/3", 0.2462]], "relaxed_in": "r²SCAN", "starting_structure": "an ordered model of a disordered alloy, made by putting other elements into a structure from the Materials Project or the Crystallography Open Database and relaxing it with the learned potential PET-OMat"}, "values": {"conductivity_W_per_m_K": 7.9, "conductivity_by_axis_W_per_m_K": {"a": 8.2, "b": 8.2, "c": 7.3}, "isotopically_pure_conductivity_W_per_m_K": 8.7, "conductivity_in_100_nm_grains_W_per_m_K": 6.9, "lattice_thermal_diffusivity_mm2_per_s": 2.5, "isochoric_heat_capacity_MJ_per_m3_K": 3.14, "heat_carriers": {"median_free_path_nm": 9.5, "median_speed_km_per_s": 2.2, "median_lifetime_ps": 4.4, "percent_of_heat_capacity_that_carries_half_the_heat": 8.0}, "frequency_below_which_heat_is_carried_cm-1": {"50%": 158, "90%": 219}, "percent_of_heat_by_frequency_cm-1": {"0 to 25": 3, "25 to 50": 8, "50 to 75": 6, "75 to 100": 8, "100 to 125": 11, "125 to 150": 10, "150 to 175": 17, "175 to 200": 18, "200 to 225": 12, "225 to 250": 6, "over 250": 1}, "percent_of_heat_by_branch": {"1": 9, "2": 14, "3": 16, "4": 12, "5": 12, "6": 8, "7 to 12": 30}, "modes_that_carry_the_most_heat": [{"branch": 3, "at": "q = (1/23, 0, 0)", "equivalent_wavevectors": 6, "frequency_cm-1": 43, "speed_km_per_s": 6.7, "lifetime_ps": 16, "percent_of_heat": 2.2}, {"branch": 3, "at": "q = (1/23, 0, 1/7)", "equivalent_wavevectors": 12, "frequency_cm-1": 54, "speed_km_per_s": 6.3, "lifetime_ps": 8.0, "percent_of_heat": 1.7}, {"branch": 2, "at": "q = (1/23, 0, 1/7)", "equivalent_wavevectors": 12, "frequency_cm-1": 33, "speed_km_per_s": 3.8, "lifetime_ps": 15, "percent_of_heat": 1.2}, {"branch": 2, "at": "q = (1/23, 0, 0)", "equivalent_wavevectors": 6, "frequency_cm-1": 24, "speed_km_per_s": 3.7, "lifetime_ps": 22, "percent_of_heat": 0.9}, {"branch": 1, "at": "q = (1/23, 0, 1/7)", "equivalent_wavevectors": 12, "frequency_cm-1": 31, "speed_km_per_s": 3.6, "lifetime_ps": 13, "percent_of_heat": 0.9}, {"branch": 1, "at": "q = (1/23, 0, 0)", "equivalent_wavevectors": 6, "frequency_cm-1": 22, "speed_km_per_s": 3.5, "lifetime_ps": 23, "percent_of_heat": 0.9}, {"branch": 3, "at": "q = (0, 0, 1/7)", "equivalent_wavevectors": 2, "frequency_cm-1": 38, "speed_km_per_s": 6.5, "lifetime_ps": 16, "percent_of_heat": 0.7}, {"branch": 3, "at": "q = (1/23, 1/23, 1/7)", "equivalent_wavevectors": 12, "frequency_cm-1": 79, "speed_km_per_s": 6.1, "lifetime_ps": 4.4, "percent_of_heat": 0.7}], "heat_capacity_weighted_anharmonic_linewidth_percent_of_frequency": 1.2, "cubic_forces_at_classical_thermal_displacements_percent_of_harmonic": 20, "four_phonon_percent_of_heat_carrying_phonons_scattering": 24, "tunnelling_percent_of_conductivity": 3}, "ground_state": {"method": "r²SCAN", "program": "dft", "energy_above_hull_meV_per_atom": 108, "magnetic_order": "ferromagnetic"}, "notes_on_the_results": {"notes": ["The conductivity would be 45% higher without four-phonon scattering, and 5% lower in the relaxation-time approximation.", "Our own correction for the longest sound waves, which phono3py's mesh samples poorly, gives 4% of the conductivity.", "A separate calculation of its harmonic spectrum, by frozen waves, found no imaginary mode at its own wavevectors."]}, "run_times": {"this_property": ["Drawing of randomly displaced supercells: 1 s on 4 vCPUs (AMD EPYC).", "r²SCAN single point, 112 runs (spin-polarised): from 20 s (16 atoms, 75 k-points) to 3.1 min (32 atoms, 104 k-points) on 16 vCPUs, summing to 1.7 h.", "phono3py and FourPhonon, phonon Boltzmann transport with three-phonon scattering and randomly sampled four-phonon processes, after a fit of force constants to given forces (4 atoms, 3,703 three-phonon q-points): 3.1 min on 16 vCPUs (Intel Xeon).", "Together these used 28 vCPU-hours."]}}